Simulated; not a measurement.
{"formula": "Rb2RuF8", "space_group": "C2/m", "property": "Mössbauer parameters", "of": {"nucleus": "99Ru"}, "method": {"name": "r²SCAN", "program": "dft", "known_error": "In our tests its isomer shifts missed 11 measured ones by 0.06 mm/s on average, of a range of 1.9."}, "notes": ["The parameters are for atoms at rest. Velocities are for the γ ray of 89.4 keV. The coupling is eQVzz, for the excited level's tabulated quadrupole moment Q of +231 mb (Stone, IAEA, INDC(NDS)-0833, 2021).", "The hyperfine field rests on the calculated magnetic order, leaves out its orbital and dipolar parts, which can be as large, and isn't given as a value. In our tests on two oxides, with parallel spins, it was 0.9 and 2.9 times the measured one.", "The isomer shift is against Ru metal, from the density at the nucleus by a straight line that is fitted to the measured shifts of 11 sites. Four of those are complex ions, which we calculated in salts of our own choice. We haven't compared this nucleus's calculated couplings with measured ones.", "The gradients are those of the magnetic state, whose order, uneven filling of the orbitals or slight distortion can give a site a gradient or an asymmetry that the structure's symmetry forbids.", "The gradient at Ru depends on how its open d shell is filled, which spin–orbit coupling, left out here, can change. In our tests on four salts of Fe with nearly degenerate d orbitals, the splittings were mostly 1.6 to 3 times too large.", "The remaining notes are on the crystal's structure and ground state.", "r²SCAN can choose the wrong magnetic order, or give one to a crystal that really has none."], "caution": "The crystal's structure or ground state is in some doubt; see the notes after the results.", "structure": {"cell": {"a": 11.521, "b": 8.273, "c": 5.053, "beta": 113.43}, "sites": [["Rb", "4i", 0.3269, 0, 0.6994], ["Ru", "2a", 0, 0, 0], ["F", "4i", 0.0983, 0, 0.7841], ["F", "4i", 0.4339, 0, 0.3017], ["F", "8j", 0.1064, 0.159, 0.2382]], "relaxed_in": "r²SCAN", "starting_structure": "a calculated one from the Alexandria database"}, "values": {"sites": {"Ru": {"isomer_shift_mm_per_s": 0.08, "quadrupole_coupling_mm_per_s": -0.23, "Vzz_1e21_V_per_m2": -2.93, "asymmetry": 0.21, "Vzz_axis": "towards a neighbouring F", "contact_hyperfine_field_T": null}}}, "ground_state": {"method": "r²SCAN", "program": "dft", "energy_above_hull_meV_per_atom": 43, "magnetic_order": "ferrimagnetic", "kind_of_order_is_decided_in_this_method": false}, "notes_on_the_results": {"notes": ["At Ru the calculation gives a contact hyperfine field of −57.1 to +57.1 T, counted as positive along the crystal's net spin moment.", "By Löwdin's projections, Ru's d orbitals hold 5.55 electrons, and dxy + dx²−y² − (dxz + dyz)/2 − dz² is −0.02, with z along the axis of Vzz. These counts move charge from anions to cations, so they compare only between sites with like neighbours, and to about 0.03 electron. A positive imbalance makes Vzz more positive, but uneven p orbitals, which aren't counted, often outweigh it.", "The remaining notes are on the crystal's structure and ground state.", "The magnetic order is undecided, since the lowest states are too close to rank with confidence.", "Without a U, the gap in r²SCAN of a compound with moments on an open d shell can be several times too narrow.", "The ground state leaves out spin–orbit coupling, which is strong on Ru, and can change or remove the moments, and with them the order and any gap."]}, "run_times": {"this_property": ["r²SCAN single point with electric field gradients (22 atoms, 96 k-points, spin-polarised): 2.6 min on 4 vCPUs (Intel Xeon).", "r²SCAN single point (22 atoms, 96 k-points, spin-polarised): 3.9 min on 4 vCPUs (Intel Xeon).", "Together these used 26 vCPU-minutes."]}}